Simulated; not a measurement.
{"formula": "NH4CsF2", "space_group": "Pnma", "property": "point defect", "of": {"defect": "F on N's site"}, "method": {"name": "r²SCAN supercell at one k-point, searched from several starting structures in PBEsol, relaxed in VASP, given its energies by single points in our DFT code, corrected for its size, and set against HSE06's band edges", "program": "VASP 6.6.1 for the supercells' structures, with our DFT code for their energies, our DFT code for the band edges and the permittivity, and pydefect 0.10.1 for the correction", "known_error": "This sort of defect wasn't checked systematically, but donors' levels deeper than 0.1 eV were 0.4 eV from measured ones on average, and anion vacancies' 0.6 eV; formation energies were 0.5 eV off for Schottky and Frenkel pairs, nearly all in halides, and a like calculation of neutral oxygen vacancies was 0.8 eV off. All those tests but the oxygen vacancies' had VASP's energies for the supercells, and not our DFT code's. The cells weren't relaxed again in our DFT code, which would usually change the energies only slightly."}, "notes": ["Charges from +2 to 0 were calculated, in a supercell of 128 atoms whose images lie 11.0 Å apart. There, at one mean-value k-point, away from Γ, VASP relaxed twelve defect structures with PBEsol, and then, with r²SCAN, the best at each charge that the defect held. A relaxation stops, often at its first step in the second functional, once it is predicted to gain under 4 meV more in the first or 8 meV in the second, and that gain is counted. One that runs out of steps may have up to 50 meV left. The size correction (after Kumagai and Oba) uses a static permittivity of 6.5 to 9.2 by axis.", "The remaining notes are on the crystal's structure and ground state.", "The gap in r²SCAN is typically 20 to 30% too narrow, by our tests."], "caution": "Some of these results are doubtful; see the notes after them.", "structure": {"cell": {"a": 7.189, "b": 4.139, "c": 13.622}, "sites": [["Cs", "4c", 0.1084, 0.25, 0.1444], ["N", "4c", 0.3574, 0.25, 0.8934], ["H", "4c", 0.2658, 0.25, 0.8331], ["H", "4c", 0.4895, 0.25, 0.8639], ["H", "8d", 0.1698, 0.545, 0.4361], ["F", "4c", 0.1365, 0.25, 0.7398], ["F", "4c", 0.2593, 0.25, 0.4984]], "relaxed_in": "r²SCAN", "starting_structure": "a calculated one from the Materials Project"}, "values": {"host_band_gap_eV": 7.72, "stable_charges": [2, 0], "further_charges_may_be_stable": true, "transition_levels": [{"charges": "+2/0", "above_valence_band_eV": 4.35, "below_conduction_band_eV": 3.37}], "formation_energy_with_fermi_level_at_valence_band_top_eV": {"+2": -7.24, "0": 1.46}, "formation_energy_with_fermi_level_in_mid_gap_eV": 0.48, "growth_for_these_energies": {"chemical_potentials_from_elements_at_0_K_eV": {"F": -3.65, "N": -1.03}, "in_equilibrium_with": ["N₂ gas at 1000 K and 1 bar", "solid NH₄F from the Materials Project", "solid CsHF₂ from the Materials Project"]}, "opposite_growth": {"chemical_potentials_from_elements_at_0_K_eV": {"F": -3.71, "N": -1.03}, "in_equilibrium_with": ["N₂ gas at 1000 K and 1 bar", "solid CsF from the Materials Project", "solid CsHF₂ from the Materials Project"], "adds_to_formation_energy_eV": 0.05}}, "ground_state": {"method": "r²SCAN", "program": "our DFT code", "energy_above_hull_meV_per_atom": 0, "magnetic_order": "none"}, "notes_on_the_results": {"notes": ["Aligned by the mean electrostatic potential, HSE06's valence-band top lies 0.97 eV below r²SCAN's, and its conduction-band bottom 0.28 eV above r²SCAN's, whose gap is 6.46 eV with the supercell's settings. Unless it is said below, a deep level stays put while those edges move, so its depth changes by that edge's shift.", "The formation energies and levels are from single points in our DFT code with r²SCAN, at the same k-point, on the structures that VASP relaxed: the perfect cell's and the defect's at charges of +2, +1 and 0. The elements' energies are our DFT code's too, as the chemical potentials are. The structures, the spins and the orbitals that decide which states count are VASP's. So are r²SCAN's own gap and band edges above.", "The level (+2/0) takes more than one electron at once (negative U), and there the charge +1 lies 2.27 eV higher.", "At a charge of +2, it has 3 H at 1.35 to 1.42 Å, where N had 4 H at 1.04 Å (of which 1 H is now 2.66 Å away), and lies 0.7 Å off the site, and one H atom has moved 1.1 Å away from the defect's site. At a charge of 0, it has 2 H at 1.24 to 1.32 Å, where N had 4 H at 1.04 Å (of which 2 H are now 2.54 to 2.85 Å away), and lies 1.5 Å off the site, and 5 H atoms have moved 0.7 to 0.9 Å off their sites.", "By these energies the crystal can't form from F₂, H₂ and N₂ at 1000 K and 1 bar (−1.09 eV for F, −0.71 eV for H and −1.03 eV for N), so the growth that needs the least of those gases is taken, whether or not it is the best.", "No run was made at a negative charge, since the search stops where PBEsol shows no level of the defect's own for more electrons, so such a state isn't ruled out.", "With the Fermi level at the valence-band top, the formation energy is −0.62 eV at a charge of +1. By these runs that charge is never stable.", "With the Fermi level less than 3.62 eV above the valence-band top its energy is below zero, so it would form until it had pushed the Fermi level back. The supercell's shape and volume were held, and the strain around this F reaches its images, so the formation energies may be too high or too low.", "Only the nearest neighbours are listed, so longer bonds may be left out. HSE06 often makes so wide a gap too narrow, by a few tenths of an eV or, in the widest, by over 2 eV, so levels may lie further from one edge or both than is given, and one just inside the true gap may be missed. The edges' error also passes into the formation energies of charged states, and of those with a shallow or localised carrier."]}, "run_times": {"this_property": ["Our DFT code, r²SCAN single point (32 atoms, 24 k-points): 13 s on 4 vCPUs (AMD EPYC).", "Our DFT code, r²SCAN single point (32 atoms, 96 k-points): 8 s on 16 vCPUs (AMD EPYC).", "Our DFT code, HSE06 single point with band energies (32 atoms, 18 k-points, bands at 1 k-point): 39 s on 16 vCPUs (AMD EPYC).", "Our DFT code, r²SCAN single point with band energies (32 atoms, 48 k-points, bands at 4 k-points): 22 s on 4 vCPUs (AMD EPYC).", "Our DFT code, r²SCAN DFPT Γ-point phonons, permittivity and Born charges with their ground state (32 atoms, 24 k-points, further k-points of its own for the field's response): 57 s on 16 vCPUs (AMD EPYC).", "pydefect, finite-size charge corrections, 9 runs: 2 to 3 s each on 4 vCPUs (AMD EPYC), summing to 22 s.", "Our DFT code, r²SCAN single point, 4 runs (128 atoms, 1 k-point): from 37 s to 2.6 min (spin-polarised, charged cell) on 4 vCPUs (Intel Xeon), summing to 6.2 min.", "Its runs, timed or not, include those on the perfect crystal, and any on an element, but not those behind its hull of competing phases."]}}